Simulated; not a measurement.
{"series": "Core levels of the products of the adsorption of CF on bare silicides and aluminides", "what_changes": "the compound", "about": "These values are gathered from the members' own records, and the series may have further members that aren't given here. A pair of members is compared in the methods that have both. The methods disagree on it if two put it in opposite orders, each by more than any stated margin, and it's otherwise too close to tell if one is within that margin. Signs are counted likewise. A percentage is null where the mean size is within the margin. Agreement between methods doesn't show that they're right.", "quantities": [{"quantity": "F 1s binding energy from the Fermi level, in eV", "methods_and_checks": ["Plane-wave PAW DFT in VASP 6.6.1, as the difference of total energies with and without a core hole, corrected on a surface for the hole's periodic images. Each functional takes the same structure, which r²SCAN+rVV10 in our DFT code relaxed, mostly from a learned potential's proposal. Each element's binding energies are tied to one measured line, so the functionals' agreement on their size shows little, and it's their changes between members that test them. The runs have a frozen core, and on our test molecules r²SCAN's 2p shifts of Al, Si, P and S were on average 6 to 7% larger than all-electron PySCF's, by up to 0.6 eV, and some metals' were off by as large a share or more. A small shift whose initial- and final-state parts nearly cancel can be off by a larger one. A member with unlike atoms of an element gives the sort that its note names. Unless the quantity names an element, that atom can be of another element from one member to the next, as the one that binds comes first. Outside metals each face has its own zero, its vacuum level, so a change of binding energy between faces includes that of their potentials, and spectra wouldn't show it as it stands. Members can differ in their site and coverage, and their own records have the known errors."], "members": [{"member": "bare C54-TiSi₂(001)", "note": "1s of F, bonded to Ti of the surface; its sort is unchecked against measurements", "r²SCAN": 683.74, "RPBE": 683.7, "PBEsol": 683.8}, {"member": "bare CoSi₂(111), ending in a Si–Co–Si trilayer", "note": "1s of F, bonded to Si of the surface; its sort is unchecked against measurements", "r²SCAN": 684.91, "RPBE": 684.9, "PBEsol": 684.97}, {"member": "bare NiAl(110)", "note": "1s of F, bonded to Al of the surface; its sort is unchecked against measurements", "r²SCAN": 683.36, "RPBE": 683.39, "PBEsol": 683.45}, {"member": "bare RuAl(110)", "note": "1s of F, bonded to Al and Ru of the surface; its sort is unchecked against measurements", "r²SCAN": 684.21, "RPBE": 684.16, "PBEsol": 684.27}], "agreement": {"margin": 0.1, "all methods": {"on_each_member's_sign": {"agree": 4, "disagree": 0}, "on_each_pair's_order": {"agree": 6, "disagree": 0}}, "RPBE against r²SCAN": {"on_each_member's_sign": {"agree": 4, "disagree": 0}, "on_each_pair's_order": {"agree": 6, "disagree": 0}, "mean_difference": -0.0175, "mean_absolute_difference_as_percent_of_the_mean_size": 0.0, "mean_absolute_difference_in_changes_between_members_as_percent_of_their_mean_size": 5.3}, "PBEsol against r²SCAN": {"on_each_member's_sign": {"agree": 4, "disagree": 0}, "on_each_pair's_order": {"agree": 6, "disagree": 0}, "mean_difference": 0.0675, "mean_absolute_difference_as_percent_of_the_mean_size": 0.0, "mean_absolute_difference_in_changes_between_members_as_percent_of_their_mean_size": 1.8}}}, {"quantity": "C 1s binding energy from the Fermi level, in eV", "methods_and_checks": ["Plane-wave PAW DFT in VASP 6.6.1, as the difference of total energies with and without a core hole, corrected on a surface for the hole's periodic images. Each functional takes the same structure, which r²SCAN+rVV10 in our DFT code relaxed, mostly from a learned potential's proposal. Each element's binding energies are tied to one measured line, so the functionals' agreement on their size shows little, and it's their changes between members that test them. The runs have a frozen core, and on our test molecules r²SCAN's 2p shifts of Al, Si, P and S were on average 6 to 7% larger than all-electron PySCF's, by up to 0.6 eV, and some metals' were off by as large a share or more. A small shift whose initial- and final-state parts nearly cancel can be off by a larger one. A member with unlike atoms of an element gives the sort that its note names. Unless the quantity names an element, that atom can be of another element from one member to the next, as the one that binds comes first. Outside metals each face has its own zero, its vacuum level, so a change of binding energy between faces includes that of their potentials, and spectra wouldn't show it as it stands. Members can differ in their site and coverage, and their own records have the known errors."], "members": [{"member": "bare C54-TiSi₂(001)", "note": "1s of C, bonded to 2 Si and 3 Ti of the surface; its sort is unchecked against measurements", "r²SCAN": 282.64, "RPBE": 282.72, "PBEsol": 282.95}, {"member": "bare CoSi₂(111), ending in a Si–Co–Si trilayer", "note": "1s of C, bonded to 4 Si of the surface; its sort is unchecked against measurements", "r²SCAN": 282.57, "RPBE": 282.7, "PBEsol": 282.93}, {"member": "bare NiAl(110)", "note": "1s of C, bonded to 2 Ni and 3 Al of the surface; its sort is unchecked against measurements", "r²SCAN": 282.44, "RPBE": 282.58, "PBEsol": 282.82}, {"member": "bare RuAl(110)", "note": "1s of C, bonded to 2 Ru and 2 Al of the surface; its sort is unchecked against measurements", "r²SCAN": 283.26, "RPBE": 283.34, "PBEsol": 283.58}], "agreement": {"margin": 0.1, "all methods": {"on_each_member's_sign": {"agree": 4, "disagree": 0}, "on_each_pair's_order": {"agree": 5, "disagree": 0, "too_close_to_tell": 1}}, "RPBE against r²SCAN": {"on_each_member's_sign": {"agree": 4, "disagree": 0}, "on_each_pair's_order": {"agree": 5, "disagree": 0, "too_close_to_tell": 1}, "mean_difference": 0.108, "mean_absolute_difference_as_percent_of_the_mean_size": 0.0, "mean_absolute_difference_in_changes_between_members_as_percent_of_their_mean_size": 9.1}, "PBEsol against r²SCAN": {"on_each_member's_sign": {"agree": 4, "disagree": 0}, "on_each_pair's_order": {"agree": 5, "disagree": 0, "too_close_to_tell": 1}, "mean_difference": 0.343, "mean_absolute_difference_as_percent_of_the_mean_size": 0.1, "mean_absolute_difference_in_changes_between_members_as_percent_of_their_mean_size": 9.9}}}, {"quantity": "shift from the substrate's own line, of a surface atom that the species has changed, in eV", "methods_and_checks": ["Plane-wave PAW DFT in VASP 6.6.1, as the difference of total energies with and without a core hole, corrected on a surface for the hole's periodic images. Each functional takes the same structure, which r²SCAN+rVV10 in our DFT code relaxed, mostly from a learned potential's proposal. Each element's binding energies are tied to one measured line, so the functionals' agreement on their size shows little, and it's their changes between members that test them. The runs have a frozen core, and on our test molecules r²SCAN's 2p shifts of Al, Si, P and S were on average 6 to 7% larger than all-electron PySCF's, by up to 0.6 eV, and some metals' were off by as large a share or more. A small shift whose initial- and final-state parts nearly cancel can be off by a larger one. A member with unlike atoms of an element gives the sort that its note names. Unless the quantity names an element, that atom can be of another element from one member to the next, as the one that binds comes first. Outside metals each face has its own zero, its vacuum level, so a change of binding energy between faces includes that of their potentials, and spectra wouldn't show it as it stands. Members can differ in their site and coverage, and their own records have the known errors."], "members": [{"member": "bare C54-TiSi₂(001)", "note": "2p3/2 of surface Ti bonded to 8 Si, and to F of the species; its sort is unchecked against measurements", "r²SCAN": 1.14, "RPBE": 1.06, "PBEsol": 1.06}, {"member": "bare CoSi₂(111), ending in a Si–Co–Si trilayer", "note": "2p3/2 of surface Si bonded to 2 Co and Si, and to F and C of the species; its sort is unchecked against measurements", "r²SCAN": 0.65, "RPBE": 0.58, "PBEsol": 0.57}, {"member": "bare NiAl(110)", "note": "2p3/2 of surface Al bonded to 6 Ni and 2 Al, and to F and C of the species; its sort is unchecked against measurements", "r²SCAN": 0.41, "RPBE": 0.39, "PBEsol": 0.37}, {"member": "bare RuAl(110)", "note": "2p3/2 of surface Al bonded to 6 Ru and 3 Al, and to F and C of the species; its sort is unchecked against measurements", "r²SCAN": 1.18, "RPBE": 1.12, "PBEsol": 1.1}], "agreement": {"margin": 0.1, "all methods": {"on_each_member's_sign": {"agree": 4, "disagree": 0}, "on_each_pair's_order": {"agree": 5, "disagree": 0, "too_close_to_tell": 1}}, "RPBE against r²SCAN": {"on_each_member's_sign": {"agree": 4, "disagree": 0}, "on_each_pair's_order": {"agree": 5, "disagree": 0, "too_close_to_tell": 1}, "mean_difference": -0.0575, "mean_absolute_difference_as_percent_of_the_mean_size": 6.8, "mean_absolute_difference_in_changes_between_members_as_percent_of_their_mean_size": 6.8}, "PBEsol against r²SCAN": {"on_each_member's_sign": {"agree": 4, "disagree": 0}, "on_each_pair's_order": {"agree": 5, "disagree": 0, "too_close_to_tell": 1}, "mean_difference": -0.07, "mean_absolute_difference_as_percent_of_the_mean_size": 8.3, "mean_absolute_difference_in_changes_between_members_as_percent_of_their_mean_size": 4.3}}}]}